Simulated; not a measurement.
{"formula": "Na2Cr2O7", "space_group": "P-1", "property": "surface energy and band edges", "of": {"face": "(0 0 1)", "termination": "O (out of 3 O), with O (out of CrO3) at 0.69 Å, Cr at 1.55 Å, O at 1.70 Å, CrO2 (out of CrO3) at 2.28 Å, 2 O (out of 3 O) at 2.96 Å and Na at 3.14 Å beneath it as cut"}, "method": {"name": "r²SCAN on a slab", "program": "dft"}, "notes": ["The cut isn't flat, but goes round some atoms.", "The cut breaks 14.9 Na–O (2.34 to 2.62 Å) bonds per nm², for the two new faces together.", "The slab is bare and stoichiometric. A learned potential (PET-OMat) chose its cut and starting positions, from which r²SCAN relaxed it, with its middle held.", "The remaining notes are on the crystal's structure and ground state.", "In a chromate or an alkali metal's vanadate, the gap in r²SCAN can be too wide, as four were by 15 to 23% in our tests."], "caution": "Some of these results are doubtful; see the notes after them.", "structure": {"cell": {"a": 7.698, "b": 9.252, "c": 9.936, "alpha": 75.97, "beta": 70.97, "gamma": 70.38}, "sites": [["Na", "2i", 0.0254, 0.0982, 0.2382], ["Na", "2i", 0.033, 0.2663, 0.8547], ["Na", "2i", 0.4682, 0.7897, 0.3194], ["Na", "2i", 0.473, 0.3921, 0.2788], ["Cr", "2i", 0.1719, 0.5899, 0.5813], ["Cr", "2i", 0.2059, 0.1565, 0.4915], ["Cr", "2i", 0.2979, 0.3735, 0.0343], ["Cr", "2i", 0.3207, 0.9091, 0.9478], ["O", "2i", 0.0723, 0.3337, 0.4125], ["O", "2i", 0.0929, 0.1206, 0.6578], ["O", "2i", 0.1164, 0.311, 0.0603], ["O", "2i", 0.1442, 0.8637, 0.9327], ["O", "2i", 0.2062, 0.4154, 0.664], ["O", "2i", 0.2265, 0.0223, 0.4049], ["O", "2i", 0.2296, 0.6956, 0.6575], ["O", "2i", 0.2392, 0.5248, 0.1095], ["O", "2i", 0.2933, 0.914, 0.114], ["O", "2i", 0.3012, 0.5926, 0.4164], ["O", "2i", 0.3304, 0.0753, 0.8537], ["O", "2i", 0.3988, 0.4066, 0.8658], ["O", "2i", 0.4102, 0.1793, 0.4748], ["O", "2i", 0.4664, 0.2324, 0.1197]], "relaxed_in": "r²SCAN", "starting_structure": "a calculated one from the Materials Project", "slab": {"atoms": 132, "thickness_A": 27.9, "surface_cell": {"a": 7.7, "b": 9.25, "gamma": 70.4}}}, "values": {"surface_energy_J_per_m2": null, "ionisation_energy_eV": null, "electron_affinity_eV": null}, "ground_state": {"method": "r²SCAN", "program": "dft", "energy_above_hull_meV_per_atom": 0, "magnetic_order": "none"}, "notes_on_the_results": {"notes": ["More than 3.5 Å below the face, neighbouring atoms move 0.6 Å against each other as the slab relaxes, so it may no longer be a piece of this crystal. So its figures are unreliable, and none is given as a value."], "on_the_method": {"known_error": "None applies, since it gives no value."}}, "run_times": {"this_property": ["The learned potential PET-OMat, first guess at the structure, which DFT may not use (44 atoms): 17 s on 4 vCPUs (AMD EPYC).", "The learned potential PET-OMat, screening and relaxations of candidate slabs, 4 runs: from 2.9 min (at most 128 atoms, 1 face) to 18 min (at most 200 atoms, 8 faces) on 16 vCPUs, summing to 35 min.", "r²SCAN relaxation in a fixed cell, 10 runs (cell with vacuum): from 59 s (88 atoms, 4 k-points, 5 steps) to 3.2 min (132 atoms, 6 k-points, 8 steps) on 16 vCPUs, summing to 17 min.", "r²SCAN single point, 18 runs: from 15 s (44 atoms, 3×3×3 k-mesh) to 3.1 min (132 atoms, 6 k-points, cell with vacuum) on 16 vCPUs, summing to 20 min.", "r²SCAN single point with band energies, 7 runs: from 13 s (44 atoms, 18 k-points, bands at 1 k-point) to 10 min (132 atoms, 9 k-points, bands at 17 k-points, cell with vacuum) on 16 vCPUs (Intel Xeon), summing to 23 min.", "HSE06 single point with band energies (44 atoms, 18 k-points, bands at 2 k-points): 52 s on 32 vCPUs (Intel Xeon).", "HSE06 single point, 4 runs (88 atoms, 4 k-points, cell with vacuum): 2.0 to 7.0 min each on 16 vCPUs, summing to 16 min.", "Together these used 30 vCPU-hours.", "These runs were for 5 cuts of its faces together."]}}